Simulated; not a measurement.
{"formula": "Ce5Ir4", "space_group": "Pnma", "property": "electric field gradients and quadrupole couplings", "method": {"name": "r²SCAN", "program": "dft", "known_error": "These runs use the DFT code's usual PAW data, as the ground state did."}, "notes": ["The gradients are for atoms at rest. Vzz is the tensor's principal value of largest size. A coupling is the size of eQVzz/h, for the isotope's tabulated quadrupole moment Q (Stone, IAEA, INDC(NDS)-0833, 2021). A site's number counts its element's sites in the structure's order.", "Spin–orbit coupling is left out, which can move the gradients at and beside Ce and Ir. In our tests it moved some heavy elements' by next to nothing, and Bi's in Bi₂Se₃ by over half.", "The gradients are those of the magnetic state, whose order, uneven filling of the orbitals or slight distortion can give a site a gradient or an asymmetry that the structure's symmetry forbids. Where it makes a site's atoms differ, the largest is given. An NQR line leaves out the hyperfine field of that order, which would split it.", "The remaining notes are on the crystal's structure and ground state.", "r²SCAN leaves the 4f electron of trivalent Ce at the Fermi level, which can make an insulator a metal. A partly filled 4f shell has several states in r²SCAN, and a calculation can end in one that is up to 0.1 eV per atom above the lowest.", "r²SCAN can give a metal moments that are too large, or that the real one lacks, and can choose the wrong order."], "caution": "Some of these results are doubtful; see the notes after them.", "values": {"sites": {"Ce1": {"Vzz_1e21_V_per_m2": null}, "Ce2": {"Vzz_1e21_V_per_m2": null}, "Ce3": {"Vzz_1e21_V_per_m2": null}, "Ir1": {"Vzz_1e21_V_per_m2": -25.7, "asymmetry": 0.21, "Vzz_axis": "at 20° to its shortest bond (to Ir)", "isotope": "191Ir", "quadrupole_coupling_size_MHz": 508, "highest_NQR_line_MHz": 256}, "Ir2": {"Vzz_1e21_V_per_m2": 26.1, "asymmetry": 0.96, "Vzz_axis": "towards a neighbouring Ce", "isotope": "191Ir", "quadrupole_coupling_size_MHz": 515, "highest_NQR_line_MHz": 294}, "Ir3": {"Vzz_1e21_V_per_m2": 24.0, "asymmetry": 0.23, "Vzz_axis": "at 36° to its shortest bond (to Ce)", "isotope": "191Ir", "quadrupole_coupling_size_MHz": 475, "highest_NQR_line_MHz": 239}}}, "structure": {"cell": {"a": 7.399, "b": 14.782, "c": 7.586}, "sites": [["Ce", "4c", 0.1876, 0.25, 0.0242], ["Ce", "8d", 0.0076, 0.5927, 0.6779], ["Ce", "8d", 0.1547, 0.6208, 0.1653], ["Ir", "4c", 0.0461, 0.25, 0.6297], ["Ir", "4c", 0.3084, 0.25, 0.3682], ["Ir", "8d", 0.1877, 0.0369, 0.9578]], "relaxed_in": "r²SCAN", "starting_structure": "a measured one from the Crystallography Open Database"}, "ground_state": {"method": "r²SCAN", "program": "dft", "energy_above_hull_meV_per_atom": 9, "magnetic_order": "ferromagnetic", "kind_of_order_is_decided_in_this_method": false}, "notes_on_the_results": {"notes": ["In 10²¹ V/m², Vzz comes out as −2.77 (asymmetry 0.42) at Ce1, −4.35 (asymmetry 0.29) at Ce2 and +3.81 (asymmetry 0.43) at Ce3. That isn't given as a value, since the f shell may be partly filled, and this calculation can't be relied on for which of its orbitals are filled.", "By Löwdin's projections in the DFT code, Ir1's d orbitals hold 8.03 electrons, and dxy + dx²−y² − (dxz + dyz)/2 − dz² is +0.03, with z along the axis of Vzz; Ir2's d orbitals hold 8.05 electrons, and dxy + dx²−y² − (dxz + dyz)/2 − dz² is +0.03, with z along the axis of Vzz; Ir3's d orbitals hold 8.04 electrons, and dxy + dx²−y² − (dxz + dyz)/2 − dz² is +0.03, with z along the axis of Vzz. These counts move charge from anions to cations, so they compare only between sites with like neighbours, and to about 0.03 electron. A positive imbalance makes Vzz more positive, but uneven p orbitals, which aren't counted, often outweigh it.", "The gradient at Ir1, Ir2 and Ir3 is less sure than the known error says.", "Where the asymmetry is near 1, Vzz's sign and axis say little.", "The remaining notes are on the crystal's structure and ground state.", "The magnetic order is undecided, since the lowest states are too close to rank with confidence."]}, "run_times": {"this_property": ["r²SCAN single point with electric field gradients (36 atoms, 144 k-points, spin-polarised): 24 min on 16 vCPUs (Intel Xeon).", "r²SCAN single point with electric field gradients on a coarser k-mesh as a check (36 atoms, 64 k-points, spin-polarised): 8.6 min on 16 vCPUs (Intel Xeon).", "r²SCAN single point, with its SCF unconverged (36 atoms, 120 k-points, spin-polarised): 24 min on 16 vCPUs (Intel Xeon).", "r²SCAN single point (36 atoms, 120 k-points, spin-polarised): 31 min on 32 vCPUs (AMD EPYC).", "Together these used 32 vCPU-hours."]}}